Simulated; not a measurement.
{"formula": "Sc2Pd6Pt", "space_group": "Fmmm", "property": "electric field gradients and quadrupole couplings", "method": {"name": "r²SCAN", "program": "our DFT code", "known_error": "These runs use's own PAW data, which differ from the ground state's."}, "notes": ["The gradients are for atoms at rest. Vzz is the tensor's principal value of largest size. A coupling is the size of eQVzz/h, for the isotope's tabulated quadrupole moment Q (Stone, IAEA, INDC(NDS)-0833, 2021). A site's number counts its element's sites in the structure's order.", "Spin–orbit coupling is left out, which can move the gradients at and beside Pt. In our tests it moved some heavy elements' by next to nothing, and Bi's in Bi₂Se₃ by over half.", "We haven't compared a gradient at Pt with measurement, so the known error doesn't cover it."], "caution": "Some of these results are doubtful; see the notes after them.", "values": {"sites": {"Sc": {"Vzz_1e21_V_per_m2": 0.72, "asymmetry": 0.95, "isotope": "45Sc", "quadrupole_coupling_size_MHz": 3.83, "highest_NQR_line_MHz": 0.741}, "Pd1": {"Vzz_1e21_V_per_m2": -5.34, "asymmetry": 0.13, "isotope": "105Pd", "quadrupole_coupling_size_MHz": 85.3, "highest_NQR_line_MHz": 25.5}, "Pd2": {"Vzz_1e21_V_per_m2": -5.39, "asymmetry": 0.9, "isotope": "105Pd", "quadrupole_coupling_size_MHz": 86.0, "highest_NQR_line_MHz": 23.1}, "Pt": {"Vzz_1e21_V_per_m2": -22.6, "asymmetry": 0.22, "Vzz_axis": "along b"}}}, "structure": {"cell": {"a": 4.041, "b": 11.519, "c": 12.24}, "sites": [["Sc", "8i", 0, 0, 0.3505], ["Pd", "8h", 0, 0.3291, 0], ["Pd", "16m", 0, 0.1626, 0.1704], ["Pt", "4a", 0, 0, 0]], "relaxed_in": "r²SCAN", "starting_structure": "a calculated one from the Alexandria database"}, "ground_state": {"method": "r²SCAN", "program": "our DFT code", "energy_above_hull_meV_per_atom": 78, "magnetic_order": "none"}, "notes_on_the_results": {"notes": ["By Löwdin's projections in our DFT code, Pt's d orbitals hold 9.04 electrons, and dxy + dx²−y² − (dxz + dyz)/2 − dz² is −0.03, with z along the axis of Vzz. These counts move charge from anions to cations, so they compare only between sites with like neighbours, and to about 0.03 electron. A positive imbalance makes Vzz more positive, but uneven p orbitals, which aren't counted, often outweigh it.", "The gradient at Pd1, Pd2 and Pt is what is left of large parts that cancel. In our repeats of gradients over 0.3 × 10²¹ V/m² that passed our other checks, our DFT code's and VASP's sizes differed by over a quarter at 3 of 36 sites of Pd.", "At Sc, Pd1 and Pd2, a coarser mesh of k-points may change the gradient by up to a quarter, or by 0.04 × 10²¹ V/m² where it is small.", "Where the asymmetry is near 1, Vzz's sign and axis say little."]}, "run_times": {"this_property": ["Our DFT code, r²SCAN single point with electric field gradients (9 atoms, 2,880 k-points): 2.8 min on 4 vCPUs (Intel Xeon).", "Our DFT code, r²SCAN single point with electric field gradients on a coarser k-mesh as a check (9 atoms, 1,296 k-points): 68 s on 4 vCPUs (Intel Xeon).", "Our DFT code, r²SCAN single point (9 atoms, 648 k-points): 29 s on 4 vCPUs (AMD EPYC).", "Together these used 18 vCPU-minutes."]}}